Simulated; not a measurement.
{"property": "adsorption energy", "adsorbate": "C6H6", "adsorbate_name": "benzene", "adsorbate_formula": "C6H6", "surface": "bare monoclinic WO₃(001)", "series": ["Adsorption of substituted benzenes on bare monoclinic WO₃(001), changing the substituent", "Adsorption of aromatic rings on bare monoclinic WO₃(001), changing the ring", "Adsorption of C6H6 on bare oxides, changing the oxide"], "definition": "The energy of the slab with one adsorbate, less those of the relaxed clean slab and the free adsorbate, so that a negative one means binding. It has no zero-point, thermal or spin–orbit term.", "method": "Plane-wave PAW DFT, with a dipole correction and Gaussian smearing of 0.01 eV, extrapolated to none. r²SCAN+rVV10 relaxed the slabs at a cutoff of 570 eV with a shifted 2×2 mesh. rev-vdW-DF2, RPBE-D3, HSE06-D3 and ωB97M-V are self-consistent single points on those structures, at 510 eV (570 for ωB97M-V). D3 is the dftd3 library's, with zero damping for RPBE and Becke–Johnson damping for HSE06. The free adsorbate is in a box, at Γ, relaxed from a conformer that the learned potential OrbMol chose. The DFT code's cutoffs are the middle of a smooth edge, and its single points have its search for lower electronic states. The slab's runs have no spin, and that with the adsorbate was tested for a magnetic state.", "slab": "The slab was cut from the bulk crystal, with 4 layers of octahedra, of which the lowest 2 are held. Half of the outer W keep their upright O. Its back is bare and relaxed. Its cell has 96 O and 32 W, and one adsorbate on one side, which is 0.92 per nm².", "search": "The learned potential PET-MAD with D3 and another learned potential proposed poses from 240 starts and 64 further moves. DFT took a few steps in 10 trials, and went on to relax 4. The search was for the whole molecule, and didn't look for its reactions, whose products may lie much lower. Starts were put in contact, so a barrier may lie between the gas and a structure here.", "known_errors": "Against 25 measured energies of small molecules on bare MgO, TiO₂ and ZnO, r²SCAN+rVV10 passed our check. It missed them by 0.12 eV on average (20% of their mean), always binding too strongly, and changes between like cases by 0.08 eV (23%). The other methods' errors in the energies were 9% in rev-vdW-DF2, 17% in RPBE-D3, 24% in HSE06-D3 and 19% in ωB97M-V. In 76 adsorptions of molecules on silicon and, less often, its oxide and nitride, mostly weak ones, the mean differences from our values corrected to CCSD(T) were 8% (0.05 eV) for r²SCAN+rVV10, 10% for rev-vdW-DF2, 12% for ωB97M-V, 15% for RPBE-D3 and 17% for HSE06-D3. In 70 random cases, two searches that were at least as thorough as this one differed by over 0.05 eV in five (by up to 1.2 eV, or about 50%), and in a sixth only one of them found a minimum with the molecule whole. So a lower structure is missed in a few per cent or more. In 25 cases, 1.3 to 2 times the area moved the energy by 0.02 eV on average (1%), and 0.19 at most. In 27 cases on nine crystalline faces, a slab half as thick again moved it by 0.01 eV on average (1%) and 0.08 at most, but on rutile TiO₂(110) the thickness moved it by up to 0.3 eV (12%).", "notes": ["The crystal's relaxed lattice is up to 2.5% from the measured one (Acta Cryst. B 25, 1420), and the slab's W planes lie 3 to 4% further apart than in that relaxed crystal."], "adsorption_energy_eV": {"r²SCAN+rVV10": -0.6, "rev-vdW-DF2": -0.45, "RPBE-D3": -0.62, "HSE06-D3": -0.69, "ωB97M-V": -0.63}, "agreement": "The 5 functionals agree on the sign. They span 0.24 eV, or 40% of r²SCAN+rVV10's value.", "log10_of_the_desorption_rate_per_s": {"about": "Only an estimate, which takes the binding energy for the barrier. Its prefactor of 1e16 per second is assumed, and could be off by two or three powers of ten. Each 0.1 eV of error in the energy is about another, and r²SCAN+rVV10 mostly binds too strongly, so the true rate is probably higher, and may lie outside the range. A reaction may come first.", "150 °C": {"r²SCAN+rVV10": 9, "range_over_the_functionals": [8, 11]}, "300 °C": {"r²SCAN+rVV10": 11, "range_over_the_functionals": [10, 12]}}, "in_r²SCAN+rVV10": {"geometry": {"about": "A bond here is a distance within 0.4 Å of the sum of two covalent radii, or 0.3 Å with H.", "binding": "No atom of it is within bonding distance of the surface, and it has no ordinary hydrogen bond.", "pair_that_comes_nearest_to_a_bond_ang": {"adsorbate C to surface W": 3.26}, "height_of_its_lowest_C_over_the_outermost_O_ang": 0.9, "largest_move_in_the_slab_but_for_H_ang": {"O": 0.15}, "shortest_distance_to_its_periodic_images_ang": 6.2}, "parts_of_the_energy_eV": {"straining_the_slab": 0.06, "straining_the_adsorbate": 0.01, "between_its_periodic_images_without_the_slab": 0.0, "joining_the_two_in_those_shapes": -0.67}, "rVV10's_term_within_the_whole_eV": -0.38, "bader_charges_e": {"net_on_the_adsorbate's_atoms": 0.07}, "dipole_of_the_free_adsorbate_debye": 0.0, "shift_of_the_vacuum_level_on_adsorption_eV": -0.28, "structure": {"about": "In Å, from the slab's nearest atom, with z along the outward normal.", "cell_ang": [[10.416, 0.0, 0.0], [-0.042, 10.416, 0.0], [0.0, 0.0, 37.0]], "adsorbate": ["C -3.25 -3.02 1.18", "C -2.13 -2.24 0.88", "C -0.86 -2.68 1.25", "C -0.71 -3.89 1.92", "C -1.83 -4.67 2.21", "C -3.10 -4.23 1.84", "H -4.24 -2.67 0.91", "H -2.26 -1.26 0.44", "H 0.00 -2.06 1.05", "H 0.27 -4.23 2.21", "H -1.71 -5.61 2.73", "H -3.97 -4.83 2.07"], "nearest_atoms_of_the_slab": ["O 0.00 0.00 0.00", "O -4.91 -0.42 0.01", "O -5.27 -5.32 -0.03", "O 0.40 -5.77 -0.05", "O -3.44 -1.31 -2.12", "O -0.86 -1.56 -2.13", "O -3.73 -3.83 -1.76", "W -2.23 -2.79 -2.33", "O -1.14 -4.17 -1.77", "O 1.74 -1.27 -1.76", "W 0.25 -0.01 -1.67", "W -4.84 -0.14 -1.65", "O 1.53 -3.85 -1.68", "O -3.70 1.35 -1.69", "O -1.20 1.10 -2.19", "W -4.95 -5.25 -1.69", "O -6.12 -1.54 -2.21"]}}, "orbital_levels_from_the_vacuum_eV": {"about": "A thin slab's edges differ from a thick crystal's, and may be those of either face. An empty level within 1.2 eV of the vacuum is left out.", "r²SCAN+rVV10": {"clean_slab_over_the_whole_zone": {"highest_filled": -8.24, "lowest_empty": -6.9}, "free_adsorbate": {"highest_filled": -6.51}, "clean_slab_on_the_mesh": {"highest_filled": -8.37, "lowest_empty": -6.31}, "with_the_adsorbate_on_the_mesh": {"highest_filled": -6.77, "lowest_empty": -6.03, "shares_of_those_on_the_adsorbate": [0.96, 0.0]}}, "HSE06": {"clean_slab_over_the_whole_zone": {"highest_filled": -8.99, "lowest_empty": -6.78}, "free_adsorbate": {"highest_filled": -6.95}, "clean_slab_on_the_mesh": {"highest_filled": -9.12, "lowest_empty": -6.17}, "with_the_adsorbate_on_the_mesh": {"highest_filled": -7.17, "lowest_empty": -5.91, "shares_of_those_on_the_adsorbate": [0.97, 0.0]}}}, "runs_below": "They are those on the slab with its adsorbate, and any that ran out of memory. The references' had like inputs, and are left out with their warnings. The first steps were stopped after six on purpose, which the DFT code can call a failure.", "run_times": ["relaxations with a learned potential, and not DFT (140 atoms): 44 s on one shared H100.", "search for poses with the learned potential PET-MAD-S 1.6.0 and D3 (140 atoms): 1,618 s on 16 vCPUs (Intel Xeon).", "r²SCAN+rVV10 first steps from several poses in the DFT code, 3 runs (140 atoms): 516 to 1,213 s each on 8 vCPUs (AMD EPYC).", "r²SCAN+rVV10 relaxation, 4 runs (140 atoms): 932 to 1,842 s each on 8 vCPUs (AMD EPYC, Intel Xeon).", "r²SCAN+rVV10 single point (140 atoms): 954 s on 16 vCPUs (Intel Xeon).", "rev-vdW-DF2 and RPBE single points (140 atoms): 389 s on 8 vCPUs (Intel Xeon).", "HSE06 single point (140 atoms): 1,059 s on 16 vCPUs (AMD EPYC).", "run in the DFT code that needed more memory: 3,762 s on 16 vCPUs (Intel Xeon).", "ωB97M-V single point (140 atoms): 3,113 s on 32 vCPUs (AMD EPYC)."]}